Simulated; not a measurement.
{"formula": "Mg2CoWO6", "space_group": "R3", "property": "spontaneous polarisation and its reversal", "method": {"name": "r²SCAN+U (U = 2.3 eV on Co and 3 eV on W), by the Berry phase along a path from a relaxed non-polar structure, at 0 K", "program": "The DFT code, with our own scripts for that structure, the path, the branch and the barrier", "known_error": "In our tests on 22 ferroelectric phases, the polarisation at 0 K was typically 28% from the one measured at finite temperature and usually too high, by half or more in all five with barriers under 5 meV per atom. At worst it was 6.6 times the measured one in SrBi₂Ta₂O₉ and 3.5 times in Sn₂P₂S₆, or 1.9 and 2.3 times other published values, which we took up only after seeing those misses. No measurement tests the barrier or the field."}, "notes": ["The polarisation is the change from the reference, a non-polar structure halfway to the reversed crystal, on the one branch that the Berry phase follows over 10 points of a path from there to the crystal, which are interpolated and not relaxed. It is the charge that this route carries, and one that moves other atoms, or turns whole molecules, can give another size or the opposite sign.", "The shifts of the crystal's sites run from the reference to the crystal, and are measured from the mean of the O atoms.", "References were sought only in the cell of the crystal's magnetic order. An antipolar order that needs a larger cell wasn't tried, and could lie far lower, even below the crystal.", "The values leave out spin–orbit coupling.", "The remaining notes are on the crystal's structure and ground state.", "In our tests on oxides, the gap in r²SCAN with a U missed measured ones by 0.5 eV on average, and was about as often too wide as too narrow.", "r²SCAN+U can choose the wrong magnetic order, or give one to a crystal that really has none."], "caution": "Some of these results are doubtful; see the notes after them.", "values": {"spontaneous_polarisation_μC_per_cm2": 83.0, "switching_barrier_upper_bound_meV_per_atom": 72.7, "polar_well_depth_upper_bound_meV_per_atom": null, "ideal_switching_field_upper_bound_MV_per_cm": null, "its_components_along_the_axes_μC_per_cm2": {"c": 83.0}, "quanta_between_branches_μC_per_cm2": {"c": 210}, "shifts_along_the_polarisation_Å": {"Mg1": 1.41, "Mg2": 0.26, "Co": 0.36, "W": 0.2, "O1": -0.08, "O2": 0.08}, "reference_band_gap_eV": 2.84, "reference_energy_above_the_crystal_meV_per_atom": null, "reference_structure": {"space_group": "R-3", "cell": {"a": 5.205, "c": 13.718}, "sites": [["Mg", "6c", 0, 0, 0.2923], ["Co", "3a", 0, 0, 0], ["W", "3b", 0, 0, 0.5], ["O", "18f", 0.016, 0.3006, 0.5854]]}}, "structure": {"cell": {"a": 5.14, "c": 13.889}, "sites": [["Mg", "3a", 0, 0, 0], ["Mg", "3a", 0, 0, 0.5012], ["Co", "3a", 0, 0, 0.2165], ["W", "3a", 0, 0, 0.7052], ["O", "9b", 0.0286, 0.6963, 0.7701], ["O", "9b", 0.0439, 0.3744, 0.2775]], "relaxed_in": "r²SCAN+U (U = 2.3 eV on Co and 3 eV on W)", "starting_structure": "a calculated one from the Alexandria database"}, "ground_state": {"method": "r²SCAN+U", "program": "dft", "energy_above_hull_meV_per_atom": 30, "magnetic_order": "antiferromagnetic"}, "notes_on_the_results": {"notes": ["Those differ slightly, which adds to the error of any difference between the runs, and can by itself fail a check.", "Relaxed with its symmetry held, the reference came out 39.6 meV per atom above the crystal. It is given with its own axes, origin and order of sites.", "The path has a hump, 49% of the way from the crystal to the reference. It may be far smaller or absent on a better path, and another route could be easier. Without the hump, the barrier would be the reference's own height.", "The ideal field, which is too unsure to be given as a value, came out as at most 52.3 MV/cm, from the path's steepest slope of the energy against the polarisation, with the whole crystal turning over at once. Real crystals switch at far lower fields, by moving the walls between domains, if they don't break down first.", "The path has a gap at every point that was calculated.", "Another reference, in space group R32, lies 393 meV per atom above the crystal. Its unrelaxed path's barrier is 393 meV per atom. By that route the polarisation would be 127 μC/cm² along −c, since other atoms end in other places, and so more or less charge is carried across the crystal.", "With a U this crystal's electrons have several states, which weren't searched again in the reference. That could therefore lie lower, so its energy, the well's depth and the field aren't given as values. Where a reference slides back into the crystal, it is relaxed again from a symmetric filling of the orbitals, which can leave it tens of meV per atom too high."]}, "run_times": {"this_property": ["r²SCAN+U relaxation, 3 runs (20 atoms, spin-polarised): from 10 s (49 k-points, 8 steps) to 21 s (108 k-points, 2 steps) on 16 vCPUs (AMD EPYC), summing to 49 s.", "r²SCAN+U single point, 2 runs (20 atoms, 196 k-points, spin-polarised): 14 to 22 s each on 16 vCPUs (AMD EPYC).", "r²SCAN+U single point with band energies, 5 runs (20 atoms, 196 k-points, spin-polarised): from 13 s (bands at 47 k-points) to 41 s (bands at 98 k-points) on 16 vCPUs (AMD EPYC), summing to 1.8 min.", "r²SCAN+U single point with Berry-phase polarisation, 15 runs (20 atoms, 5×5×5 k-mesh, spin-polarised): 10 to 16 s each on 16 vCPUs (AMD EPYC), summing to 3.4 min.", "r²SCAN+U single point with Berry-phase polarisation (20 atoms, 5×5×5 k-mesh, spin-polarised): 3.2 min on 4 vCPUs (AMD EPYC).", "r²SCAN+U single point with Berry-phase polarisation, 2 runs (20 atoms, 5×5×5 k-mesh, spin-polarised): 50 to 51 s each on 16 vCPUs (AMD EPYC).", "Together these used 2.4 vCPU-hours."]}}